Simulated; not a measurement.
{"formula": "RbBiMgTe3", "space_group": "P2_1/m", "property": "relaxed structure and formation energy", "method": {"name": "r²SCAN+rVV10", "program": "dft"}, "notes": ["A learned potential took the relaxation's first steps, and DFT finished it. No distortion of lower symmetry was looked for, except any that an order of spins or orbitals brings, so the crystal may be unstable against one.", "The values with spin–orbit coupling rest on a further run, with no atom moved. All the others leave it out. In our tests on four compounds of Pb, formation energies lay 0.12 eV per atom below measured enthalpies on average without the coupling, and 0.03 below with it.", "The hull is built from a list of measured and predicted phases of these elements, in the same method. Most of those were relaxed by a learned potential and then loosely by DFT, which in a few left the potential's cell as it was.", "Without spin–orbit coupling, which lowers free atoms of Tl, Pb, Bi and Po, the cohesive energy is too high.", "A label such as Te1 counts that element's sites, in the structure's order.", "The formation energy is relative to bcc Rb, rhombohedral Bi, hcp Mg and trigonal Te.", "Our list of phases has no other structure of this formula, so none was compared.", "Without spin–orbit coupling, the gap in r²SCAN+rVV10 of a compound of Pb, Bi or Po can be far wider than the real one, as it is in PbTe and Bi₂Te₃.", "With spin–orbit coupling a gap in r²SCAN+rVV10 is usually too narrow, so it needn't be nearer the real one than the gap without."], "values": {"formation_energy_eV_per_atom": -0.822, "energy_above_hull_meV_per_atom": 7, "cohesive_energy_eV_per_atom": 2.94, "band_gap_eV": 1.68, "gap_is_direct": false, "least_direct_gap_eV": 1.93, "density_g_per_cm3": 5.12, "volume_Å3_per_atom": 37.93, "magnetic_order": "none", "formation_energy_with_spin_orbit_eV_per_atom": -0.778, "band_gap_with_spin_orbit_eV": 1.01, "least_direct_gap_with_spin_orbit_eV": 1.12, "dimensions_of_bonding": 3, "is_polar": false, "nearest_neighbours_Å": {"Mg–Te": 2.77, "Bi–Te": 2.96, "Rb–Te": 3.68}, "neighbours": {"Rb": "7 Te at 3.68 to 3.80 Å", "Bi": "6 Te at 2.96 to 3.47 Å [BiTe₆ octahedron, uneven bonds, angles 84 to 95°]", "Mg": "4 Te (1 at 2.77, 2 at 2.81 and 1 at 2.85 Å) [MgTe₄ tetrahedron]", "Te1": "1 Mg at 2.77 Å, 2 Bi at 3.15 Å and 3 Rb (1 at 3.70 and 2 at 3.79 Å)", "Te2": "3 Bi (1 at 2.96 and 2 at 3.18 Å) and 2 Rb at 3.68 Å", "Te3": "3 Mg (2 at 2.81 and 1 at 2.85 Å), 1 Bi at 3.47 Å and 2 Rb at 3.80 Å"}, "shortest_distances_of_other_pairs_Å": {"Mg–Mg": 3.36, "Bi–Mg": 3.84}, "lowest_mixture_of_other_formulas": [{"formula": "RbBi3Te5", "space_group": "C2/m", "share_of_atoms": 0.5, "formation_energy_eV_per_atom": -0.476, "structure_is_by_analogy": true}, {"formula": "Rb2Mg3Te4", "space_group": "Ibam", "share_of_atoms": 0.5, "formation_energy_eV_per_atom": -1.181, "structure_is_by_analogy": true}], "energy_above_that_mixture_meV_per_atom": 7}, "structure": {"cell": {"a": 9.887, "b": 4.551, "c": 10.591, "beta": 107.21}, "sites": [["Rb", "2e", 0.2067, 0.25, 0.245], ["Bi", "2e", 0.6699, 0.25, 0.1249], ["Mg", "2e", 0.0866, 0.25, 0.6118], ["Te", "2e", 0.1117, 0.25, 0.8794], ["Te", "2e", 0.5377, 0.25, 0.8346], ["Te", "2e", 0.7931, 0.25, 0.468]], "relaxed_in": "r²SCAN+rVV10", "before_relaxation": {"source": "a calculated one from the Alexandria database", "space_group": "P2_1/m", "cell": {"a": 10.206, "b": 4.593, "c": 10.823, "beta": 107.96}, "sites": [["Rb", "2e", 0.204, 0.25, 0.2391], ["Bi", "2e", 0.6671, 0.25, 0.1286], ["Mg", "2e", 0.0864, 0.25, 0.6093], ["Te", "2e", 0.119, 0.25, 0.875], ["Te", "2e", 0.5383, 0.25, 0.8396], ["Te", "2e", 0.7968, 0.25, 0.4694]]}}, "notes_on_the_results": {"notes": ["Through its 6 Te, Bi shares edges with 4 Bi and 2 Mg, and a corner with 1 Mg. Through its 4 Te, Mg shares edges with 2 Bi and 2 Mg, and corners with 1 Bi and 2 Mg (Mg–Te–Mg 108°). That count leaves out Rb.", "No moments survive from a start with parallel spins.", "The band gap is indirect, from a point near k = (0, 0.18, 0.5) to the zone-boundary point k = (0.5, 0, 0). The least direct gap lies at the zone-boundary point k = (0.5, 0, 0). Here k is in the reciprocal axes of the conventional cell."], "on_the_method": {"known_error": "On compounds with a large volume per atom in our tests, it missed measured formation enthalpies by 0.06 eV per atom and volumes by 1.7% on average. Its competing phases and elements may have used any of our builds. Put on one zero, their energies agreed within 0.13 meV per atom in nine of ten, but about one magnetic run in fifty ended in another state."}}, "run_times": {"relaxation_and_ground_state": ["The learned potential PET-MAD, first guess at the structure, which DFT may not use (12 atoms): 14 s on 4 vCPUs (AMD EPYC).", "r²SCAN+rVV10 single point, 2 runs (12 atoms): 17 s (16 k-points) and 25 s (24 k-points, spin-polarised) on 4 vCPUs (Intel Xeon).", "r²SCAN+rVV10 relaxation, 2 runs (12 atoms): 8 s (80 k-points, 2 steps) and 30 s (24 k-points, 9 steps) on 16 vCPUs.", "r²SCAN+rVV10 single point with band energies, 2 runs (12 atoms, 30 k-points): 8 s (bands at 31 k-points) and 15 s (bands at 58 k-points) on 16 vCPUs.", "r²SCAN+rVV10+SOC single point with band energies, 2 runs (12 atoms, 16 k-points): 12 s (bands at 14 k-points) and 51 s (with a search for the band edges over many further k-points) on 16 vCPUs.", "Together these used 37 vCPU-minutes."]}}